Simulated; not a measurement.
{"step": "AlH3(N(CH3)3)* → AlH2(N(CH3)3)* + H*", "covered_by": "Al*, 12 in the cell, or 12.8 a nm²", "face": "NiAl(110)", "about": "Part of a network of reactions for the thermal atomic layer deposition of NiAl on itself. The slab was cut from the crystal at rev-vdW-DF2's lattice (a = 2.881 Å), and is 6.2 Å thick, with its lowest 50% of atoms held and Al and Ni outermost. In rev-vdW-DF2 it had the lowest surface energy of 8 endings of 5 low-index faces that aren't polar, each in its smallest cell, at chemical potentials midway between those of the film's equilibria with its two neighbouring solids. In rev-vdW-DF2's tests of this slab with Cl, CO and an adatom, a finer k-mesh than the energies' moved an energy of adsorption by up to 0.02 eV (1.2%), a wider cell (where the site was the same) by 0.01 eV (1.1%), and more held layers by 0.04 eV (2.9%), where the percentages are of those energies' mean size.", "method": "Plane-wave PAW DFT in our DFT code. rev-vdW-DF2 made the structures and vibrations, from starts that learned potentials proposed, and r²SCAN+rVV10, optB88-vdW and RPBE are single points on those structures. optB88-vdW is close kin to rev-vdW-DF2, so their agreement shows little. RPBE has no dispersion, so it binds large fragments too weakly, to the slab and to each other. A star marks what is adsorbed. Energies are electronic, with no zero-point energy unless they say so. PET-MAD ran with D3 dispersion. The slab is Al32Ni32, with its lowest 32 atoms held, in a cell of 0.94 nm² by 27.5 Å, with a dipole correction. Its k-mesh is 2×2 shifted for structures and 3×3 for energies, which are extrapolated from a Gaussian smearing of 0.2 eV. Each energy had a search for lower electronic states. rev-vdW-DF2's also tested for a magnet, and the other methods have spin only where it found one. In a bond or a structure the slab's atoms are marked (s) and the layer's (l), and z is from the slab's highest atom under the layer alone. Atoms count as bonded within 1.22 times the sum of their covalent radii plus 0.1 Å, and hollows of different stacking aren't told apart. Wavenumbers are with the slab held still, so by the reduced mass the stretch of a bond to one of its atoms is too low, by up to about half where that atom is much the lighter. The layer is held still too, so the stretch of a heavy atom's bond to one of its light atoms can be several times too low. The layer serves as the surface. Its atoms stay near their places in the lowest arrangement found in which all touch the slab, and none of the slab's moves by over about 1.8 Å. Each energy is taken against that layer alone. Whatever the equation names is added to the whole layer. Whether such a layer would form, or last at a process's temperature, isn't tested here. Each reactant and product is at its lowest found, in a cell of its own with the whole layer.", "the_layer_alone_in_rev-vdW-DF2": {"copies_by_their_bonds": {"Al to 2 Al and 2 Ni": 8, "Al to 2 Al": 4}, "contacts_of_bonding_length_between_copies": {"Al–Al": 24}}, "search": "The learned potential PET-MAD began 18 scans and 40 guesses with the bonds half made, and refined the lowest. DFT tried 3 of its lowest paths, and a lower one may exist. Moves between sites are taken to be faster than the step.", "known_errors": ["Against 15 barriers of small molecules on Ru, Rh, Ir and NiAl, derived from measurements (three are those of functionals that match molecular beams, one of them RPBE), the mean absolute error was 0.41 eV (46% of the mean size) in rev-vdW-DF2, 0.50 (55%) in r²SCAN+rVV10, 0.35 (39%) in optB88-vdW and 0.16 (18%) in RPBE. On average rev-vdW-DF2 put the 7 from the gas 0.56 eV (77%) too low, the 5 splittings on the surface 0.29 eV (31%) too low and the 3 recombinations 0.28 eV (22%) too high. In rev-vdW-DF2, 29 differences between them of over 0.2 eV (0.87 on average) were 58% off, and 86% had the right sign. So rev-vdW-DF2 missed our pass mark (0.2 eV and 25%, with differences under 50% off and 85% right in sign). RPBE met it. Trends between faces are barely tested. No measured case had a halogen, a precursor or a large ligand, or was on Mo or a silicide.", "In all 26 whole reactions that were checked against tabulated enthalpies (of metal halides, carbonyls and RuO₄), all four methods put the way from the gaseous precursor to the film too far uphill, by a mean 1.6 to 1.9 eV a molecule (47% to 57% of the mean size). Their spread doesn't show this error, and how it's shared among the steps is unknown.", "That check is of clean faces. Among spectators only two values were checked, water's binding among O on Ru and CO's barrier to burning among O on Rh (with 0.44 of a layer, against the measured 0.5), and the mean absolute error was 0.18 eV (20% of the mean size) in rev-vdW-DF2, 0.33 (37%) in r²SCAN+rVV10, 0.18 (21%) in optB88-vdW and 0.27 (30%) in RPBE. These are too few for a pass.", "A lower arrangement may exist. A fragment that is no step's reactant has seldom had such a start.", "Of 161 random states and tops on covered faces, a search twice as long from another seed found one lower by over 0.1 eV for 29 (18%), by 1.12 eV at most, and only a higher one for 25. It found one for 1 of the 2 that had none.", "In 14 random cases with no spin in the narrower cells, VASP's r²SCAN+rVV10 gave the saddles' heights over their two ends within 0.008 eV of this program's on average (1.0% of their mean size), and 0.04 eV at worst."], "outcome": "The top is a saddle that was converged on DFT's forces, with a negative curvature along its mode. DFT relaxations from its two sides gave the structures before and after it. Those could stop at 0.05 eV/Å, so either may be a shelf and no true minimum.", "top_above_the_reactants_eV": {"covered": {"rev-vdW-DF2": 0.09, "r²SCAN+rVV10": 0.12, "optB88-vdW": 0.11, "RPBE": 0.25, "range": "0.16 eV, 112% of their mean size (0.03 eV without RPBE)"}, "clean": {"rev-vdW-DF2": 0.1, "r²SCAN+rVV10": 0.09, "optB88-vdW": 0.12, "RPBE": 0.1}}, "top_above_the_free_molecule_eV": {"covered": {"rev-vdW-DF2": -0.98, "r²SCAN+rVV10": -1.11, "optB88-vdW": -0.99, "RPBE": -0.16, "range": "0.95 eV, 117% of their mean size (0.13 eV without RPBE)", "signs": "agree"}, "clean": {"rev-vdW-DF2": -1.85, "r²SCAN+rVV10": -2.26, "optB88-vdW": -1.71, "RPBE": -0.95}}, "rise_of_the_top_from_the_clean_face_eV": {"rev-vdW-DF2": 0.86, "r²SCAN+rVV10": 1.14, "optB88-vdW": 0.73, "RPBE": 0.79, "range": "0.41 eV, 47% of their mean size (0.41 eV without RPBE)", "signs": "agree"}, "rates": {"about": "By transition-state theory, at kT/h over the highest in free energy of the top and the two sides, with no tunnelling, diffusion or count of equivalent paths. Where two fragments meet, a constant is per site, and is to be multiplied by both coverages. The adsorbate's atoms vibrate harmonically on a rigid slab, with imaginary modes and those under 50 cm⁻¹ raised to that, which understates the entropy of what is loosely bound. They leave out the layer's own vibrations and the entropy of its arrangements. The products apart have no energy here, so no rise to them is counted.", "°C": [200, 300, 400], "forward": {"rev-vdW-DF2_zero_point_change_to_the_top_eV": -0.08, "rev-vdW-DF2_prefactor_over_the_top_at_300_°C_per_s": "9.4e+12", "log10_rate_constant_per_s": {"rev-vdW-DF2": [12.8, 12.9, 13.0], "r²SCAN+rVV10": [12.5, 12.6, 12.7], "optB88-vdW": [12.6, 12.7, 12.8], "RPBE": [11.1, 11.5, 11.8], "range": [1.7, 1.4, 1.2], "range_without_RPBE": [0.3, 0.3, 0.3]}}, "from_the_gas": {"about": "Of an ideal gas that is trapped at every collision, and then either leaves or takes this step, on 15 sites a nm².", "collisions_per_site_and_s_at_10_Pa": [8600.0, 7800.0, 7200.0], "log10_chance_per_collision": {"rev-vdW-DF2": [0.0, 0.0, 0.0], "r²SCAN+rVV10": [0.0, 0.0, 0.0], "optB88-vdW": [0.0, 0.0, 0.0], "RPBE": [-2.8, -3.0, -3.1], "range": [2.8, 3.0, 3.1], "range_without_RPBE": [0.0, 0.0, 0.0]}}}, "in_rev-vdW-DF2": {"apart": {"AlH3(N(CH3)3)*": "Al to 4 Al; H to 1 Al (×2)", "H*": "H to 2 Al"}, "along_the_path": {"before": {"eV_against_the_top_on_the_structures_mesh": -0.03, "parting_Al1–H15_Å": 1.93, "bonded": "Al to 3 Al; H to 1 Al (×2)"}, "top": {"eV_against_the_top_on_the_structures_mesh": 0.0, "parting_Al1–H15_Å": 2.15, "bonded": "Al to 3 Al; H to 1 Al (×2)"}, "after": {"eV_against_the_top_on_the_structures_mesh": -0.12, "parting_Al1–H15_Å": 2.84, "bonded": "Al to 2 Al; H to 2 Al; H to 1 Al"}}, "at_the_top": {"bonds_to_the_slab_Å": {"Al1–Al(l)": [2.63, 2.72, 3.1], "H15–Al(l)": [1.67], "H16–Al(l)": [1.72]}, "own_bonds_Å": {"Al1–N6": 2.1, "C2–N6": 1.48, "N6–C7": 1.49, "N6–C11": 1.49, "Al1–H16": 1.89, "Al1–H17": 1.6}, "bader_charge_e": "not given, as its basins were doubtful", "work_function_eV": {"the_layer_alone": 4.4, "with_it": 3.0}, "wavenumbers_cm-1": "201i 49 60 71 91 158 168 240 241 257 296 306 314 411 415 427 495 579 591 674 802 901 973 981 1032 1081 1082 1210 1222 1223 1374 1387 1391 1420 1424 1427 1430 1446 1451 1456 1496 1819 2913 2916 2926 2988 2994 3015 3034 3042 3049", "structure_Å": "Al1 0.00 0.00 4.15; C2 0.94 -0.02 6.91; H3 -0.13 0.00 7.16; H4 1.27 1.00 6.71; H5 1.51 -0.44 7.75; N6 1.14 -0.85 5.70; C7 0.70 -2.24 5.98; H8 1.33 -2.67 6.79; H9 -0.35 -2.25 6.28; H10 0.81 -2.85 5.07; C11 2.58 -0.87 5.35; H12 2.74 -1.47 4.44; H13 2.93 0.15 5.16; H14 3.16 -1.31 6.18; H15 1.58 1.30 3.50; H16 -1.50 -1.00 4.70; H17 -0.46 1.38 4.82; Al(l) -2.09 -1.41 3.13; Al(l) 0.38 -1.34 1.93; Al(l) 2.07 0.79 1.98"}}, "run_times": ["a search for a fragment's layers with the learned potential PET-MAD (84 atoms): 852 s on 16 vCPUs (AMD EPYC).", "anneals by molecular dynamics, and relaxations with a learned potential, and not DFT (76 atoms): 113 s on one shared H100.", "relaxations with a learned potential, and not DFT (76 atoms): 1 s on one shared H100.", "rev-vdW-DF2 relaxation of a slab in our DFT code, 5 runs (76 atoms): 21 to 61 s each on 16 vCPUs (AMD EPYC).", "rev-vdW-DF2 single point on a slab in our DFT code, with a search for lower electronic states, 4 runs (76 to 93 atoms): 25 to 753 s each on 16 vCPUs (AMD EPYC, Intel Xeon).", "a search for a fragment's poses with the learned potential PET-MAD (93 atoms): 1,294 s on 16 vCPUs (Intel Xeon).", "a search for a step's saddles with the learned potential PET-MAD (93 atoms): 1,233 s on 16 vCPUs (Intel Xeon).", "rev-vdW-DF2 search for a saddle and its ends in our DFT code, with the learned potential PET-MAD choosing the steps (93 atoms): 623 s on 16 vCPUs (AMD EPYC).", "r²SCAN+rVV10 single point on a slab in our DFT code, with a search for lower electronic states, 2 runs (76 to 93 atoms): 127 to 137 s each on 16 vCPUs (Intel Xeon).", "optB88-vdW single point on a slab in our DFT code, with a search for lower electronic states, 2 runs (76 to 93 atoms): 31 to 143 s each on 16 vCPUs (AMD EPYC, Intel Xeon).", "RPBE single point on a slab in our DFT code, with a search for lower electronic states, 2 runs (76 to 93 atoms): 27 to 31 s each on 16 vCPUs (AMD EPYC).", "rev-vdW-DF2 force constants of an adsorbate by finite differences in our DFT code, 3 runs (93 atoms): 291 to 1,026 s each on 16 vCPUs (AMD EPYC, Intel Xeon)."]}